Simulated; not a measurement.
{"formula": "Sc4C2TeS", "space_group": "P-6m2", "property": "orbital make-up of the electronic states", "method": {"name": "r²SCAN, with Löwdin's projections of the states", "program": "our DFT code", "known_error": "In our tests on 61 crystals, our DFT code and VASP agreed within 0.05 eV on a centre and 1 point on a share nine times in ten, but another choice of orbitals often changes a share by 10 to 60% of itself, and typically moves a centre by 0.1 eV, or by 0.3 for an early metal's d and 0.7 for a metal's p."}, "notes": ["Our DFT code projects the states on free atoms' orbitals, made orthogonal by Löwdin's method, and our own script averages over energy, so counts and shares are approximate.", "A shell's centre is the mean energy of the middle 80% of its filled states, over all its element's atoms, and its marks are the means around their 10% and 90% points. Its count includes its share of the bonds, so a formally empty shell has one too.", "Energies are from the Fermi level, and states are counted down to −17 eV. A shell may have gaps between its marks, so its centre is a mean and needn't be a level. Weight in a distant band can pull a mark far out, and the centre too.", "Densities of states are of both spins, and are converged to about 5%, except beside narrow peaks and in dips. Those at the Fermi level are averaged over about 0.1 eV, so beside a steep edge they take in its tail.", "The rest of the states lies in shells that aren't named, such as most elements' outer s, or in no orbital, as between the atoms. Most metals' empty p shells aren't projected on, so their neighbours' counts and shares take in part of that weight.", "The d shell of Sc is wide enough to take in part of the neighbours' states, so its weight in the filled states and at the Fermi level can be too high.", "These states are calculated without spin–orbit coupling, which would split Te 5p."], "values": {"filled_shells": {"Sc 3d": {"electrons_per_atom": 1.7, "centre_eV": -2.97, "lower_mark_eV": null, "upper_mark_eV": -1.3}, "C 2p": {"electrons_per_atom": 3.6, "centre_eV": -2.13, "lower_mark_eV": -3.4, "upper_mark_eV": -1.6}, "Te 5s": {"electrons_per_atom": 1.7, "centre_eV": -11.93, "lower_mark_eV": -13.1, "upper_mark_eV": -9.3}, "Te 5p": {"electrons_per_atom": 4.6, "centre_eV": -3.55, "lower_mark_eV": -5.5, "upper_mark_eV": -1.1}, "S 3p": {"electrons_per_atom": 4.8, "centre_eV": -4.32, "lower_mark_eV": -5.6, "upper_mark_eV": -2.6}}, "states_at_the_fermi_level_per_eV_per_atom": 0.18, "mean_states_per_eV_per_atom_in_ranges_from_the_fermi_level": {"−1.5 to 0 eV": 0.16, "−0.3 to 0 eV": 0.15, "0 to 0.3 eV": 0.26, "0 to 1.5 eV": 0.34}, "shares_at_the_fermi_level_percent": {"Sc 3d": 71, "Te 5p": 20, "C 2p": 4, "S 3p": 1, "the rest": 4}, "states_at_the_fermi_level_per_eV_per_atom_of_its_element": {"Sc 3d": 0.25, "C 2p": 0.029, "Te 5s": 0.002, "Te 5p": 0.28, "S 3p": 0.018}}, "structure": {"cell": {"a": 3.501, "c": 12.613}, "sites": [["Sc", "2g", 0, 0, 0.3626], ["Sc", "2h", "1/3", "2/3", 0.1727], ["C", "2i", "2/3", "1/3", 0.2642], ["Te", "1a", 0, 0, 0], ["S", "1d", "1/3", "2/3", 0.5]], "relaxed_in": "r²SCAN", "starting_structure": "a calculated one from the Open Quantum Materials Database"}, "ground_state": {"method": "r²SCAN", "program": "our DFT code", "energy_above_hull_meV_per_atom": 7, "magnetic_order": "none"}, "notes_on_the_results": {"notes": ["Part of Sc 3d lies far down, among the s bands, which pull its lower mark down to −8.5 eV, so that isn't given as a value.", "Within 1.5 eV of the Fermi level the density of states, per eV and atom and averaged over about 0.1 eV, is highest (0.77) at the lower end of that range. Within 1.5 eV of the Fermi level it is lowest (0.070) at −0.45 eV."]}, "run_times": {"this_property": ["Our DFT code, r²SCAN single point with density of states (8 atoms, 432 k-points, 2,904-point k-mesh for the density of states): 53 s on 4 vCPUs (AMD EPYC)."]}}